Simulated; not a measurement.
{"film": "Mo", "face": "Mo(111)", "precursor": "MoCp(CO)2(NO)", "co_reactants": ["O2", "H2"], "abbreviations": {"CpH": "cyclopentadiene, C5H6", "Cp": "cyclopentadienyl, C5H5"}, "about": "A calculated cycle of thermal atomic layer deposition (ALD), in growth on one face of the film itself, so it says nothing of nucleation on another material. Its values are calculated, and use a measurement only where they say so. The precursor and the process may never have been tried, and volatility wasn't calculated. * marks an adsorbed species, (g) a gas and (s) a solid. Formulas show which atoms are joined, and no multiple bonds.", "caveat": "In rev-vdW-DF2's tests of this slab with Cl, CO and an adatom, a finer k-mesh than the energies' moved an energy of adsorption by up to 0.03 eV (1.5%), a wider cell (where the site was the same) by 0.010 eV (0.6%), and more held layers by 0.06 eV (3.7%), where the percentages are of those energies' mean size.", "series": ["Thermal ALD on Mo(111) with O2 and then H2, in which the metal's precursor changes", "Thermal ALD on Mo(111) from MoCp(CO)2(NO), in which the co-reactant changes", "Thermal ALD from MoCp(CO)2(NO) and O2 and then H2, in which the film or its face changes"], "conditions": "MoCp(CO)2(NO) at 10 Pa for 2 s, then O2 at 100 Pa for 10 s, then H2 at 100 Pa for 10 s, each followed by 5 s in vacuum.", "method": {"slab": "The slab was cut from the crystal at rev-vdW-DF2's lattice (a = 3.149 Å), and is 9.7 Å thick, with its lowest 50% of atoms held. In rev-vdW-DF2 its surface energy is 8% above that of the lowest face that was tried, (110).", "dft": "Plane-wave PAW DFT in our DFT code. Each adsorbed fragment and each step was calculated alone on a slab about 11 to 14 Å wide. Learned potentials proposed poses and paths, and rev-vdW-DF2 gave the structures and the adsorbates' harmonic vibrations. r²SCAN+rVV10, optB88-vdW and RPBE are single points on those. optB88-vdW is close kin to rev-vdW-DF2, so their agreement shows little. RPBE has no dispersion, and can leave a molecule unbound on those structures, which acts as a false barrier to its landing, so its kinetics means little for bulky precursors.", "network": "The steps were listed by rule: the loss of each ligand, the scissions of small fragments, chosen transfers of H and of ligands, and the ways to volatile products. A step outside that list may be faster. A metal complex or silane that any of our cycles doses is taken only in the pose in which it lands, even where a step makes it on the face. Some have a form that is lower by 0.2 to about 2 eV, so such a step can be far too slow. A larger ligand breaks down only by the one or two routes that a rough search with the learned potential PET-MAD found easiest, and takes H in one order. That choice matters: for one Ru precursor, adding other cycles' carbon fragments cut the growth 7 to 600 times, and the precursor's own deposition thousands of times.", "rates": "Harmonic transition-state theory, on the adsorbates' own modes less a saddle's lowest, with those under 50 cm⁻¹ raised to that, and ideal gases with their full entropy. There's no tunnelling, and equivalent paths count once. Diffusion and a molecule's landing in its adsorbed state are assumed to have no barrier. An atom joins or leaves a solid, with no barrier, as a bare adatom. On a flat face a lone one usually lies well above the solid, so the last ligand may leave more easily at a real step or island. A metal atom can also do so with one of the face's O, as at a kink, and in a further run with one halogen. Either can give etching, which may or may not be real. Where DFT's layers of a compound film's own elements, or of Al or Zn, gather into islands, atoms also pass straight between those and the solids, which can speed etching as well as growth, though a step's values are a lone adatom's. Other atoms first have to leave theirs.", "simulation": "Our own mean-field rate equations, with 15 sites a nm² and nothing fitted to measurements, ran from the clean face for up to 100 cycles. Residues can go on building up for thousands, so even a growth that isn't marked as still changing may later fall, or stop. By-products never return, one with a metal, Si or B but no C or H leaves no faster than its vapour pressure in that functional allows (where it isn't also a reactant, and the calculated solids and 100 Pa of O2 can make it up; RPBE's is often many powers of ten above the others', and can give false etching), and the face keeps its structure. In a cycle, residues stay on top and block the face, and a solid that their chemical potentials favour is only noted. The precursor was also run by itself, on the steps that all its cycles on this face share, and once more with its metal's carbides, nitrides, oxides and phosphides free to grow and one atomic layer of the film within reach. Any carbon of its own can also become graphite, with no barrier, in a third such run, and in no other. In those three its own O, and its N except on a nitride, are crowded as its other fragments are. No other solid has a surface of its own, so the model can miss the growth of an oxide that ends a real window. The cycles ended sooner only where they repeated exactly, or were very slow to integrate. Any others are marked as still changing if their deposit varied by over 5% plus 0.005 atoms a nm² in the last 30, unless they swing. A swing's mean can depend on the time steps. Bare foreign adatoms that are under 1e-20 a site name no solid, unless the face also holds islands of them, or bare carbon chains.", "crowding": "A fragment's binding weakens as in DFT's layers of it, or of one with the same two or more atoms other than H, and steeply beyond the densest, which a small cell can make too sharp for a large ligand. Any other, and NH3, is raised by the layer's spreading pressure times its van der Waals footprint, and if it's volatile by at most its binding. Any attraction in DFT's layers is left out, unless single atoms gather into islands. A gas with a calculated vapour pressure counts as volatile above 1e-4 Pa, a sharp switch that can itself start or stop the growth. Only this cycle's own layers lend their curves, so another cycle on this face may crowd the same fragment differently. A molecule that may lie on top of the layer takes almost no room, so one that evaporates slowly can pile up past a layer. A metal complex's saddle is raised as its reactants are, and any other by the mean of its two sides. There are no hydrogen bonds between unlike species, so NH3 and H2O are hindered too much. In 5678 of our rev-vdW-DF2 calculations of a fragment or a saddle in a layer of another, made after this rule was chosen, the mean rise was 0.52 eV, and 0.80 eV by this rule, whose mean error was 0.50 eV (77% of the rises' mean size). 40% of those layers were of O, CO, Cl or F, and 75% on pure metals. A full layer can jam, since a step's products need their whole size in it, which can give a false lack of growth. Growth can be very sensitive to those sizes: making one residue 7% smaller cut one cycle's a hundredfold, and giving fragments that differ only in H their own sizes, in place of one, moved some onsets by over 200 K, in several functionals alike. The model also assumes that H crowds only H, that bare metal atoms crowd only each other, that a co-reactant's own O, N, halogen, Si, B, Al or Zn species crowd only each other (but for O beside a halide or oxide precursor), and that all the rest crowd each other. In DFT's layers those groups do crowd each other. The assumption stands in for a real layer's defects and for reactions on top of it, so the groups' amounts can add up to more than a real face holds. One further run has a single group. Where a layer was calculated in two cells, and its lone fragment binds more strongly in the wider one than in the narrower, that gain is left out, as is any smaller repulsion. Here an adsorbed metal atom with two or more O and nothing else is crowded as those O are, since by its footprint it would take the place of a layer of O. DFT's few cells of such oxides among O crowd them less than that, so their escape may be underestimated."}, "checks_against_measurements": ["This model missed our pass mark against published processes (70% of each outcome right, and temperatures within 50 K, better than guessing their median and 75% in order). So did an earlier version, whose cases guided its changes. It ran at its own doses, on flat faces, and is fitted to no case, but wasn't built blind to any. Growth counted, self-limited or not, at any temperature that the paper tried, unless one foreign solid stayed favoured. The figures are rev-vdW-DF2's. Its new cases are too few for a pass. Of 6 processes that grew the metal, it grew it in 3, but all of those are just old cases with one more dose. In 6 that grew an oxide or a nitride, it grew no metal, but nothing else either. For 7 precursors, its temperatures of decomposition were a mean 219 K from the published ones (42% of the absolute temperature; +162 K with its sign), or 120 K (23%; +40 K) if their carbon can become graphite, against 85 K for guessing their median. Many of the published ones are only upper bounds, and one is disputed. On the old cases, which are no test of the changes, it grew the metal in 19 of the 24 that did (RPBE in 4, and rev-vdW-DF2 in 2 if every adsorbate crowds every other), and wrongly in 3 of the 11 that didn't. It was off by 78 K (16%; +58 K) in 18 lowest reported temperatures of growth, against 47 K for guessing, and by 267 K (50%; +255 K) in 8 of decomposition, or 126 K (24%; +37 K) with graphite, against 86 K. Temperatures outside 50 to 650 °C count as those ends, and without graphite 9 of the 15 precursors didn't decompose below 650 °C. Most of the processes that grew the metal burn the ligands of Ru, Rh or Ir, and none confirms the model's growth from a chloride, or of a silicide or an aluminide.", "The model also missed our pass mark on published processes for Co, Cu, Ni, Pt, W and four nitrides, with no silicide or aluminide among them. They were listed beforehand, but the model was then changed after runs on closely related cycles, and a few weren't calculated. In rev-vdW-DF2 it grew the metal in 13 of 15 that did (7 if every adsorbate crowds every other, and 4 in RPBE), though two of those were only a Cu precursor's own decomposition. The count stayed at 13 until more of nitrogen's steps were added, which made it 14, but that came after these results had been seen, so the gain is no test. It grew the metal in just 2 of 12 more that had been set aside as poorer tests. It grew a conducting nitride in 2 of 10 that did, and only from 450 °C. Of 28 that gave an oxide, another nitride or nothing, it wrongly grew the conductor in 11 (4 with that crowding), and nothing in 14. With O₂ or O₃ as the only co-reactant, all 12 processes of Co, Cu, Ni and W really gave oxides, but it gave the metal in 7. It was off by a mean 122 K (23% of the absolute temperature; +89 K with its sign) in 11 lowest reported temperatures of growth, most of all on the nitrides, against 79 K for guessing their median. In 11 temperatures of decomposition, many only bounds and none on Cu or Ni, it was off by 264 K (51%; +264 K), or 135 K (26%; +84 K) with graphite, against 66 K. Those figures count as 650 °C the 2 that didn't grow below that, and the 7 that didn't decompose (1 with graphite).", "Against the tabulated enthalpies of 26 whole reactions of 12 precursors (halides, carbonyls and RuO₄), for each molecule of precursor, the mean absolute error was 1.57 eV (47% of the mean size) in rev-vdW-DF2, 1.59 (47%) in r²SCAN+rVV10, 1.94 (57%) in optB88-vdW and 1.76 (52%) in RPBE. Every one was too far uphill in every method, so the methods' spread doesn't show this error. VASP repeated three of them in all but RPBE, and was a further 0.05 to 0.36 eV uphill (2% to 13% of the error). In rev-vdW-DF2, 93 differences between them of over 0.3 eV (5.1 on average) were 15% off, and 95% had the right sign. So rev-vdW-DF2 missed our pass mark (0.5 eV and 15%). For 3 that burn two precursors' ligands, the mean absolute error was 5.53 eV (8.9% of the mean size) in rev-vdW-DF2, 4.46 (7.1%) in r²SCAN+rVV10, 5.67 (9.1%) in optB88-vdW and 4.88 (7.8%) in RPBE. So rev-vdW-DF2 missed our pass mark (the same).", "Against 15 barriers of small molecules on Ru, Rh, Ir and NiAl, derived from measurements (three are those of functionals that match molecular beams, one of them RPBE), the mean absolute error was 0.41 eV (46% of the mean size) in rev-vdW-DF2, 0.50 (55%) in r²SCAN+rVV10, 0.35 (39%) in optB88-vdW and 0.16 (18%) in RPBE. On average rev-vdW-DF2 put the 7 from the gas 0.56 eV (77%) too low, the 5 splittings on the surface 0.29 eV (31%) too low and the 3 recombinations 0.28 eV (22%) too high. In rev-vdW-DF2, 29 differences between them of over 0.2 eV (0.87 on average) were 58% off, and 86% had the right sign. So rev-vdW-DF2 missed our pass mark (0.2 eV and 25%, with differences under 50% off and 85% right in sign). RPBE met it. Trends between faces are barely tested. No measured case had a halogen, a precursor or a large ligand, or was on Mo or a silicide.", "Against 9 binding energies of H, O and small molecules on Ru, Rh and Ir, derived from measurements, the mean absolute error was 0.33 eV (29% of the mean size) in rev-vdW-DF2, 0.49 (43%) in r²SCAN+rVV10, 0.33 (29%) in optB88-vdW and 0.29 (25%) in RPBE. In rev-vdW-DF2, all of them were too strong. RPBE's error is mostly that of NH₃ and two alkanes, which it binds too weakly or not at all. In rev-vdW-DF2, 7 differences between them of over 0.2 eV (0.61 on average) were 25% off, and 100% had the right sign. So rev-vdW-DF2 missed our pass mark (0.2 eV and 25%, with differences under 50% off and 85% right in sign). Trends between faces are barely tested. No measured case had a halogen, a precursor or a large ligand, or was on Mo or a compound."], "this_network": {"fragments": 91, "steps": {"with a saddle": 153, "with no saddle on their lowest proposed path": 1, "with an estimated top": 7, "dropped, since a fragment of theirs falls apart by itself": 1}, "layers": 18}, "how_steps_are_given": "Each functional's list is the reaction energy and the barrier (electronic, in eV), and log10 of the rate constant per second at 200, 300 and 400 °C. All are for the bare face, and count from reactants that lie apart, so crowding changes them. A rate is the constant times each reactant's coverage, and a landing's is for one site at its dose's pressure. The bonds and the prefactor are rev-vdW-DF2's, and the prefactor goes with the electronic barrier at 300 °C. The lists of fastest steps rank only scissions, chosen transfers and desorption, and not additions or most other reverse steps, which may be faster.", "cycle": {"simulation": "rev-vdW-DF2's at 375 °C", "outcome": "self-limited growth", "its last cycle's balance for each Mo atom, to two figures, without traces but with side reactions, which an endless supply of gas can make huge": "MoCp(CO)2(NO)(g) + 1.5 H2(g) + 5.8 O2(g) → Mo(s) + 4 CO2(g) + 0.21 HCN(g) + 2.8 CO(g) + 0.4 N2(g) + 3.9 H2O(g)", "route": "One closed route along that cycle's net flows, for one unit of Mo. Others run beside it, so its net reaction needn't be the balance. On balance this route takes up no H2.", "net": {"reaction": "MoCp(CO)2(NO)(g) + 21/4 O2(g) → Mo(s) + 4 CO2(g) + 3 CO(g) + 1/2 N2(g) + 5/2 H2O(g)", "electronic energy, and free energy at 200, 300 and 400 °C with each gas at 1 bar, in eV": {"rev-vdW-DF2": [-20.21, -22.75, -23.27, -23.79], "r²SCAN+rVV10": [-20.02, -22.56, -23.07, -23.59], "optB88-vdW": [-20.31, -22.85, -23.36, -23.88], "RPBE": [-20.25, -22.78, -23.3, -23.82]}, "agreement": "The functionals agree on the sign at 300 °C, where they differ by up to 0.29 eV, or 1% of its mean size.", "by_other_methods": {"about": "Enthalpy at 298 K, partly from measurement. The gases and the solid's free atoms are in each method, in Gaussians, with rev-vdW-DF2's vibrations. The atoms condense by their elements' measured enthalpies of sublimation (CRC Handbook, 2000), and a compound forms from its elements in rev-vdW-DF2. It has no spin–orbit coupling, whose lowering of a heavy atom would put deposition further downhill. No rate or simulation uses it. Against the tabulated enthalpies of 12 reductions of gaseous halides and oxides by H₂, the mean absolute error was 0.46 eV (20% of the mean size) in ωB97M-V, 0.55 (23%) in ωB97M(2) and 0.35 (15%) in CCSD(T). So ωB97M-V missed our pass mark (0.5 eV and 15%). On the 26 reactions by which the slabs' methods were checked, the mean absolute error was 0.72 eV (21% of the mean size) in ωB97M-V, 0.85 (25%) in ωB97M(2) and 0.32 (9.4%) in CCSD(T). On the 3 that burn ligands, the mean absolute error was 1.68 eV (2.7% of the mean size) in ωB97M-V, 1.68 (2.7%) in ωB97M(2) and 0.32 (2.1%) in CCSD(T) (on the 1 that gave a value). No scored case had Rh or Ir.", "enthalpy_at_25_°C_eV": {"CCSD(T)": -23.76, "ωB97M-V": -23.95, "ωB97M(2)": -23.0}}}, "doses": [{"dose": "MoCp(CO)2(NO)", "sum": "MoCp(CO)2(NO)(g) → Mo(s) + 3 CO(g) + 5/2 H2(g) + 1/2 N2(g) + 2 C2*", "steps": [{"step": "MoCp(CO)2(NO)(g) → MoCp(CO)2(NO)*", "rev-vdW-DF2": [-5.49, 0.0, 3.7, 3.7, 3.6], "r²SCAN+rVV10": [-6.23, 0.0, 3.7, 3.7, 3.6], "optB88-vdW": [-5.32, 0.0, 3.7, 3.7, 3.6], "RPBE": [-2.65, 0.0, 3.7, 3.7, 3.6]}, {"step": "MoCp(CO)2(NO)* → MoCp(CO)(NO)* + CO*", "rev-vdW-DF2": [-0.3, 0.13, 11.9, 12.2, 12.3], "r²SCAN+rVV10": [-0.21, 0.14, 11.8, 12.0, 12.2], "optB88-vdW": [-0.26, 0.12, 12.0, 12.3, 12.4], "RPBE": [-0.59, 0.08, 12.5, 12.6, 12.7], "bonds_at_the_saddle": "Mo–C 2.63 Å", "log10_prefactor": 13.3}, {"step": "MoCp(CO)(NO)* → MoCp(NO)* + CO*", "note": "In DFT further bonds parted beyond its top.", "rev-vdW-DF2": [0.17, 0.17, 12.2, 12.2, 12.3], "r²SCAN+rVV10": [0.11, 0.11, 12.9, 12.8, 12.7], "optB88-vdW": [0.23, 0.26, 10.8, 11.1, 11.3], "RPBE": [0.29, 0.55, 7.7, 8.5, 9.1], "bonds_at_the_saddle": "Mo–C 2.60 Å", "log10_prefactor": 13.7}, {"step": "MoCp(NO)* → Mo(Cp)* + NO*", "note": "Its top isn't a converged saddle, but is held where a learned potential's was.", "rev-vdW-DF2": [-0.72, 0.23, 10.3, 10.6, 10.8], "r²SCAN+rVV10": [-0.69, 0.35, 9.0, 9.6, 9.9], "optB88-vdW": [-0.7, 0.33, 9.3, 9.8, 10.1], "RPBE": [-0.93, 0.37, 8.9, 9.4, 9.8], "log10_prefactor": 12.6}, {"step": "Mo(Cp)* → Mo(cyclo[CCHCHCHCH])* + H*", "rev-vdW-DF2": [0.25, 1.21, 1.3, 3.3, 4.7], "r²SCAN+rVV10": [0.19, 1.29, 0.4, 2.6, 4.1], "optB88-vdW": [0.32, 1.26, 0.8, 2.8, 4.3], "RPBE": [0.67, 1.32, 0.1, 2.3, 3.9], "bonds_at_the_saddle": "C–H 1.67 Å", "log10_prefactor": 14.0}, {"step": "Mo(cyclo[CCHCHCHCH])* → Mo* + cyclo[CCHCHCHCH]*", "rev-vdW-DF2": [0.21, 0.76, 4.9, 6.3, 7.2], "r²SCAN+rVV10": [0.27, 0.83, 4.1, 5.6, 6.7], "optB88-vdW": [0.18, 0.75, 5.0, 6.3, 7.3], "RPBE": [0.13, 0.78, 4.6, 6.0, 7.0], "bonds_at_the_saddle": "Mo–C 2.76 Å", "log10_prefactor": 12.9}, {"step": "cyclo[CCHCHCHCH]* → cyclo[CCCHCHCH]* + H*", "rev-vdW-DF2": [-0.74, 0.36, 10.8, 11.1, 11.4], "r²SCAN+rVV10": [-0.84, 0.35, 10.9, 11.2, 11.5], "optB88-vdW": [-0.61, 0.53, 8.9, 9.6, 10.1], "RPBE": [-0.52, 0.62, 8.0, 8.9, 9.5], "bonds_at_the_saddle": "C–H 1.45 Å", "log10_prefactor": 14.3}, {"step": "cyclo[CCCHCHCH]* → CHCHCHCC*", "rev-vdW-DF2": [-0.28, 0.9, 4.4, 6.0, 7.1], "r²SCAN+rVV10": [-0.32, 0.9, 4.4, 6.0, 7.1], "optB88-vdW": [-0.26, 0.94, 3.9, 5.6, 6.8], "RPBE": [-0.19, 0.99, 3.4, 5.2, 6.4], "bonds_at_the_saddle": "C–C 1.89 Å", "log10_prefactor": 13.9}, {"step": "CHCHCHCC* → CCHCHCC* + H*", "rev-vdW-DF2": [-0.03, 0.69, 7.7, 8.7, 9.4], "r²SCAN+rVV10": [-0.03, 0.73, 7.2, 8.3, 9.1], "optB88-vdW": [0.03, 0.77, 6.8, 8.0, 8.8], "RPBE": [0.04, 0.73, 7.3, 8.3, 9.1], "bonds_at_the_saddle": "C–H 1.63 Å", "log10_prefactor": 14.8}, {"step": "CCHCHCC* → CHCC* + CHC*", "rev-vdW-DF2": [-0.33, 1.19, 2.0, 4.1, 5.5], "r²SCAN+rVV10": [-0.54, 1.13, 2.6, 4.6, 6.0], "optB88-vdW": [-0.25, 1.29, 0.9, 3.1, 4.7], "RPBE": [-0.26, 1.32, 0.6, 2.9, 4.5], "bonds_at_the_saddle": "C–C 1.85 Å", "log10_prefactor": 14.5}, {"step": "CHC* → C2* + H*", "rev-vdW-DF2": [-0.3, 0.45, 9.4, 10.1, 10.6], "r²SCAN+rVV10": [-0.37, 0.44, 9.4, 10.1, 10.6], "optB88-vdW": [-0.32, 0.48, 9.1, 9.8, 10.3], "RPBE": [-0.32, 0.45, 9.3, 10.0, 10.5], "bonds_at_the_saddle": "C–H 1.50 Å", "log10_prefactor": 14.0}, {"step": "NO* → N* + O*", "rev-vdW-DF2": [-2.73, 0.11, 12.0, 12.2, 12.3], "r²SCAN+rVV10": [-2.89, 0.16, 11.5, 11.7, 11.9], "optB88-vdW": [-2.76, 0.09, 12.2, 12.4, 12.5], "RPBE": [-2.48, 0.09, 12.1, 12.3, 12.4], "bonds_at_the_saddle": "N–O 1.64 Å", "log10_prefactor": 13.1}, {"step": "CHCC* + O* → CCCHO*", "rev-vdW-DF2": [0.88, 1.36, -2.0, 0.5, 2.3], "r²SCAN+rVV10": [0.93, 1.48, -3.3, -0.6, 1.3], "optB88-vdW": [0.91, 1.34, -1.9, 0.6, 2.4], "RPBE": [0.79, 1.26, -1.0, 1.4, 3.0], "bonds_at_the_saddle": "C–O 1.96 Å", "log10_prefactor": 12.4}, {"step": "CCCHO* → HCO* + C2*", "rev-vdW-DF2": [0.1, 0.36, 9.6, 10.2, 10.6], "r²SCAN+rVV10": [0.09, 0.35, 9.6, 10.3, 10.7], "optB88-vdW": [0.09, 0.36, 9.6, 10.2, 10.6], "RPBE": [-0.03, 0.34, 9.8, 10.4, 10.8], "bonds_at_the_saddle": "C–C 2.02 Å", "log10_prefactor": 13.4}, {"step": "HCO* → CO* + H*", "rev-vdW-DF2": [-0.59, 0.1, 12.9, 12.9, 13.0], "r²SCAN+rVV10": [-0.62, 0.1, 12.9, 12.9, 13.0], "optB88-vdW": [-0.56, 0.15, 12.4, 12.5, 12.6], "RPBE": [-0.56, 0.12, 12.7, 12.8, 12.8], "bonds_at_the_saddle": "C–H 1.41 Å", "log10_prefactor": 13.8}, {"step": "CO* → CO(g)", "times": "3", "rev-vdW-DF2": [2.03, 2.03, -5.0, -1.3, 1.3], "r²SCAN+rVV10": [2.18, 2.18, -6.6, -2.6, 0.1], "optB88-vdW": [1.92, 1.92, -3.8, -0.3, 2.1], "RPBE": [1.42, 1.42, 1.5, 4.0, 5.8], "log10_prefactor": 16.6}, {"step": "2 H* → H2*", "times": "5/2", "rev-vdW-DF2": [0.9, 1.0, 2.9, 4.7, 6.0], "r²SCAN+rVV10": [1.05, 1.12, 1.6, 3.7, 5.1], "optB88-vdW": [0.91, 1.03, 2.6, 4.5, 5.8], "RPBE": [0.9, 1.0, 2.9, 4.7, 6.0], "bonds_at_the_saddle": "H–H 1.21 Å", "log10_prefactor": 13.5}, {"step": "H2* → H2(g)", "times": "5/2", "rev-vdW-DF2": [0.22, 0.22, 12.4, 12.7, 12.9], "r²SCAN+rVV10": [0.3, 0.3, 11.6, 12.0, 12.3], "optB88-vdW": [0.19, 0.19, 12.8, 13.0, 13.1], "RPBE": [0.03, 0.03, 13.0, 13.1, 13.1], "log10_prefactor": 14.7}, {"step": "2 N* → N2*", "times": "1/2", "rev-vdW-DF2": [1.75, 1.91, -6.9, -3.4, -0.9], "r²SCAN+rVV10": [1.78, 1.98, -7.8, -4.1, -1.5], "optB88-vdW": [1.78, 1.94, -7.2, -3.7, -1.1], "RPBE": [1.71, 1.89, -6.8, -3.3, -0.8], "bonds_at_the_saddle": "N–N 1.68 Å", "log10_prefactor": 13.3}, {"step": "N2* → N2(g)", "times": "1/2", "rev-vdW-DF2": [1.41, 1.41, 1.6, 4.1, 5.9], "r²SCAN+rVV10": [1.54, 1.54, 0.1, 2.9, 4.9], "optB88-vdW": [1.26, 1.26, 3.2, 5.4, 7.0], "RPBE": [0.43, 0.43, 12.0, 12.7, 13.1], "log10_prefactor": 16.5}, {"step": "Mo* → Mo(s)", "reaction_energy_eV": {"rev-vdW-DF2": -0.21, "r²SCAN+rVV10": -0.24, "optB88-vdW": -0.19, "RPBE": -0.17}}]}, {"dose": "O2", "sum": "21/4 O2(g) + 2 C2* → 4 CO2(g) + 5/2 O*", "steps": [{"step": "O2(g) → 2 O*", "times": "21/4", "note": "No minimum was found for O2*, whose pieces stand for it.", "rev-vdW-DF2": [-7.51, 0.0, 5.2, 5.1, 5.1], "r²SCAN+rVV10": [-7.72, 0.0, 5.2, 5.1, 5.1], "optB88-vdW": [-7.55, 0.0, 5.2, 5.1, 5.1], "RPBE": [-6.36, 0.0, 5.2, 5.1, 5.1]}, {"step": "C2* + O* → CCO*", "times": "2", "rev-vdW-DF2": [1.1, 1.76, -5.7, -2.5, -0.2], "r²SCAN+rVV10": [1.18, 1.82, -6.4, -3.0, -0.7], "optB88-vdW": [1.12, 1.76, -5.7, -2.5, -0.2], "RPBE": [0.87, 1.62, -4.3, -1.2, 0.9], "bonds_at_the_saddle": "C–O 1.70 Å", "log10_prefactor": 13.0}, {"step": "CCO* → CO* + C*", "times": "2", "rev-vdW-DF2": [0.58, 0.72, 5.8, 7.1, 8.0], "r²SCAN+rVV10": [0.63, 0.75, 5.5, 6.9, 7.8], "optB88-vdW": [0.54, 0.69, 6.2, 7.4, 8.3], "RPBE": [0.52, 0.65, 6.6, 7.7, 8.6], "bonds_at_the_saddle": "C–C 2.15 Å", "log10_prefactor": 13.5}, {"step": "C* + O* → CO*", "times": "2", "rev-vdW-DF2": [0.9, 1.55, -2.9, -0.1, 1.9], "r²SCAN+rVV10": [0.99, 1.65, -4.0, -1.0, 1.2], "optB88-vdW": [0.9, 1.55, -3.0, -0.1, 1.9], "RPBE": [0.62, 1.44, -1.8, 0.8, 2.7], "bonds_at_the_saddle": "C–O 1.76 Å", "log10_prefactor": 13.5}, {"step": "CO* + O* → CO2*", "times": "4", "rev-vdW-DF2": [0.59, 1.16, 0.4, 2.6, 4.1], "r²SCAN+rVV10": [0.58, 1.12, 0.9, 2.9, 4.4], "optB88-vdW": [0.52, 1.18, 0.2, 2.4, 4.0], "RPBE": [0.25, 1.17, 0.3, 2.5, 4.0], "bonds_at_the_saddle": "O–C 1.57 Å", "log10_prefactor": 12.8}, {"step": "CO2* → CO2(g)", "times": "4", "rev-vdW-DF2": [2.0, 2.0, -4.9, -1.3, 1.3], "r²SCAN+rVV10": [2.23, 2.23, -7.4, -3.3, -0.4], "optB88-vdW": [2.03, 2.03, -5.2, -1.5, 1.1], "RPBE": [1.29, 1.29, 2.6, 5.0, 6.6], "log10_prefactor": 16.4}]}, {"dose": "H2", "sum": "5/2 H2(g) + 5/2 O* → 5/2 H2O(g)", "steps": [{"step": "H2(g) → H2*", "times": "5/2", "rev-vdW-DF2": [-0.22, 0.0, 5.8, 5.7, 5.7], "r²SCAN+rVV10": [-0.3, 0.0, 5.8, 5.7, 5.7], "optB88-vdW": [-0.19, 0.0, 5.8, 5.7, 5.6], "RPBE": [-0.03, 0.0, 4.2, 4.3, 4.4]}, {"step": "H2* → 2 H*", "times": "5/2", "rev-vdW-DF2": [-0.9, 0.1, 12.6, 12.6, 12.7], "r²SCAN+rVV10": [-1.05, 0.07, 12.9, 12.9, 12.9], "optB88-vdW": [-0.91, 0.12, 12.4, 12.5, 12.5], "RPBE": [-0.9, 0.1, 12.6, 12.6, 12.7], "bonds_at_the_saddle": "H–H 1.21 Å", "log10_prefactor": 13.5}, {"step": "H2O* → H2O(g)", "times": "5/2", "rev-vdW-DF2": [0.77, 0.77, 7.4, 8.6, 9.5], "r²SCAN+rVV10": [0.89, 0.89, 6.1, 7.6, 8.6], "optB88-vdW": [0.77, 0.77, 7.4, 8.7, 9.5], "RPBE": [0.41, 0.41, 11.2, 11.8, 12.2], "log10_prefactor": 15.4}, {"step": "2 OH* → H2O* + O*", "times": "5/2", "rev-vdW-DF2": [0.44, 0.44, 8.8, 9.7, 10.4], "r²SCAN+rVV10": [0.56, 0.56, 7.6, 8.7, 9.5], "optB88-vdW": [0.51, 0.51, 8.1, 9.1, 9.9], "RPBE": [0.54, 0.54, 7.8, 8.9, 9.7], "bonds_at_the_saddle": "O–H 1.13 Å, H–O 1.32 Å", "log10_prefactor": 13.6}, {"step": "NH* + O* → OH* + N*", "times": "5", "rev-vdW-DF2": [0.25, 0.59, 7.8, 8.8, 9.4], "r²SCAN+rVV10": [0.23, 0.61, 7.6, 8.5, 9.2], "optB88-vdW": [0.23, 0.6, 7.7, 8.6, 9.3], "RPBE": [0.0, 0.45, 9.4, 10.0, 10.4], "bonds_at_the_saddle": "N–H 1.28 Å, H–O 1.29 Å", "log10_prefactor": 13.9}, {"step": "H* + N* → NH*", "times": "5", "rev-vdW-DF2": [0.36, 1.14, 1.4, 3.5, 4.9], "r²SCAN+rVV10": [0.41, 1.21, 0.6, 2.8, 4.4], "optB88-vdW": [0.37, 1.21, 0.7, 2.8, 4.4], "RPBE": [0.4, 1.16, 1.2, 3.3, 4.8], "bonds_at_the_saddle": "N–H 1.36 Å", "log10_prefactor": 13.5}]}]}, "competing_reactions": {"fastest_steps_of_each_reactant_and_ligand": {"MoCp(CO)2(NO)*": [{"step": "MoCp(CO)2(NO)* → MoCp(CO)2* + NO*", "rev-vdW-DF2": [-0.22, 0.07, 12.1, 12.3, 12.3], "r²SCAN+rVV10": [-0.18, 0.16, 11.2, 11.5, 11.7], "optB88-vdW": [-0.05, 0.06, 12.3, 12.4, 12.4], "RPBE": [-0.01, 0.0, 13.0, 13.0, 13.0], "bonds_at_the_saddle": "Mo–N 2.66 Å", "log10_prefactor": 12.9}, {"step": "MoCp(CO)2(NO)* → MoCp(CO)(NO)* + CO*", "values": "as above"}, {"step": "MoCp(CO)2(NO)* → Mo(CO)2(NO)* + (Cp)*", "rev-vdW-DF2": [-0.18, 0.75, 6.4, 7.7, 8.6], "r²SCAN+rVV10": [-0.22, 0.84, 5.5, 6.9, 8.0], "optB88-vdW": [-0.19, 0.71, 6.8, 8.0, 8.9], "RPBE": [-0.38, 0.65, 7.5, 8.6, 9.4], "bonds_at_the_saddle": "Mo–C 3.21 Å", "log10_prefactor": 14.3}, {"step": "MoCp(CO)2(NO)* → MoCp(CO)2(NO)(g)", "rev-vdW-DF2": [5.49, 5.49, -38.6, -28.3, -21.1], "r²SCAN+rVV10": [6.23, 6.23, -46.5, -34.8, -26.7], "optB88-vdW": [5.32, 5.32, -36.8, -26.8, -19.8], "RPBE": [2.65, 2.65, -8.4, -3.4, 0.1], "log10_prefactor": 19.9}], "H2*": [{"step": "H2* → H2(g)", "values": "as above"}, {"step": "H2* → 2 H*", "values": "as above"}], "(Cp)*": [{"step": "(Cp)* → cyclo[CCHCHCHCH]* + H*", "rev-vdW-DF2": [-0.03, 0.94, 4.0, 5.5, 6.6], "r²SCAN+rVV10": [-0.14, 0.99, 3.5, 5.1, 6.2], "optB88-vdW": [0.03, 1.03, 3.1, 4.8, 5.9], "RPBE": [0.1, 1.05, 2.9, 4.6, 5.8], "bonds_at_the_saddle": "C–H 1.58 Å", "log10_prefactor": 13.8}, {"step": "(Cp)* + O* → cyclo[CCHCHCHCH]* + OH*", "rev-vdW-DF2": [0.58, 1.31, 0.0, 2.2, 3.8], "r²SCAN+rVV10": [0.5, 1.4, -0.9, 1.4, 3.1], "optB88-vdW": [0.63, 1.34, -0.4, 1.9, 3.5], "RPBE": [0.5, 1.12, 2.0, 3.9, 5.2], "bonds_at_the_saddle": "C–H 1.41 Å, H–O 1.23 Å", "log10_prefactor": 13.7}], "CO*": [{"step": "CO* → C* + O*", "rev-vdW-DF2": [-0.9, 0.64, 6.4, 7.5, 8.3], "r²SCAN+rVV10": [-0.99, 0.66, 6.3, 7.4, 8.2], "optB88-vdW": [-0.9, 0.64, 6.4, 7.5, 8.3], "RPBE": [-0.62, 0.81, 4.6, 6.0, 7.0], "bonds_at_the_saddle": "C–O 1.76 Å", "log10_prefactor": 13.2}, {"step": "CO* → CO(g)", "values": "as above"}], "NO*": [{"step": "NO* → N* + O*", "values": "as above"}, {"step": "NO* → NO(g)", "rev-vdW-DF2": [3.55, 3.55, -20.4, -13.9, -9.4], "r²SCAN+rVV10": [3.61, 3.61, -21.1, -14.5, -9.9], "optB88-vdW": [3.48, 3.48, -19.7, -13.3, -8.9], "RPBE": [2.7, 2.7, -11.4, -6.4, -3.0], "log10_prefactor": 17.3}]}, "the_precursor_alone": {"about": "One dose and purge of the precursor on the clean face at 400 °C, in rev-vdW-DF2's simulation.", "gases_given_off_less_taken_up_per_nm2": {"CO(g)": 5.7, "H2(g)": 5.6, "MoCp(CO)2(NO)(g)": -2.4, "N2(g)": 0.95, "HCN(g)": 0.46, "CpH(g)": 0.023}, "left_on_each_nm2": {"C2*": 5.2, "O*": 1.4, "Mo*": 0.97}, "one_of_its_routes": "MoCp(CO)2(NO)(g) → Mo(s) + 3 CO(g) + 5/2 H2(g) + 1/2 N2(g) + 2 C2*", "steps": [{"step": "MoCp(CO)2(NO)(g) → MoCp(CO)2(NO)*", "values": "as above"}, {"step": "MoCp(CO)2(NO)* → MoCp(CO)(NO)* + CO*", "values": "as above"}, {"step": "MoCp(CO)(NO)* → MoCp(NO)* + CO*", "values": "as above"}, {"step": "MoCp(NO)* → Mo(Cp)* + NO*", "values": "as above"}, {"step": "Mo(Cp)* → Mo(cyclo[CCHCHCHCH])* + H*", "values": "as above"}, {"step": "Mo(cyclo[CCHCHCHCH])* → Mo* + cyclo[CCHCHCHCH]*", "values": "as above"}, {"step": "cyclo[CCHCHCHCH]* → cyclo[CCCHCHCH]* + H*", "values": "as above"}, {"step": "cyclo[CCCHCHCH]* → CHCHCHCC*", "values": "as above"}, {"step": "CHCHCHCC* → CCHCHCC* + H*", "values": "as above"}, {"step": "CCHCHCC* → CHCC* + CHC*", "values": "as above"}, {"step": "CHCC* → CCC* + H*", "rev-vdW-DF2": [0.58, 1.24, 0.6, 2.7, 4.2], "r²SCAN+rVV10": [0.55, 1.25, 0.6, 2.7, 4.2], "optB88-vdW": [0.56, 1.3, -0.1, 2.2, 3.7], "RPBE": [0.61, 1.38, -0.8, 1.5, 3.2], "bonds_at_the_saddle": "C–H 1.56 Å", "log10_prefactor": 13.6}, {"step": "CCC* → C2* + C*", "rev-vdW-DF2": [-1.1, 0.71, 5.5, 6.8, 7.7], "r²SCAN+rVV10": [-1.14, 0.76, 5.0, 6.4, 7.4], "optB88-vdW": [-1.02, 0.68, 5.9, 7.1, 8.0], "RPBE": [-1.04, 0.64, 6.3, 7.4, 8.2], "bonds_at_the_saddle": "C–C 1.97 Å", "log10_prefactor": 13.1}, {"step": "CHC* → C2* + H*", "values": "as above"}, {"step": "NO* → N* + O*", "values": "as above"}, {"step": "C* + O* → CO*", "values": "as above"}, {"step": "CO* → CO(g)", "times": "3", "values": "as above"}, {"step": "2 H* → H2*", "times": "5/2", "values": "as above"}, {"step": "H2* → H2(g)", "times": "5/2", "values": "as above"}, {"step": "2 N* → N2*", "times": "1/2", "values": "as above"}, {"step": "N2* → N2(g)", "times": "1/2", "values": "as above"}, {"step": "Mo* → Mo(s)", "values": "as above"}]}, "by_thermodynamics": {"about": "Each reactant's most favourable overall reaction by itself or with the film, whatever its rate, among the calculated solids and this network's gases, by rev-vdW-DF2's free energy at 300 °C.", "MoCp(CO)2(NO)": {"reaction": "33/2 Mo(s) + MoCp(CO)2(NO)(g) → 7 Mo2C(s) + Mo2N(s) + 3/2 MoO2(s) + 5/2 H2(g)", "electronic energy, and free energy at 200, 300 and 400 °C with each gas at 1 bar, in eV": {"rev-vdW-DF2": [-10.91, -11.78, -11.79, -11.84], "r²SCAN+rVV10": [-10.81, -11.68, -11.7, -11.74], "optB88-vdW": [-10.86, -11.73, -11.75, -11.79], "RPBE": [-6.62, -7.49, -7.5, -7.54]}, "agreement": "The functionals agree on the sign at 300 °C, where they differ by up to 4.29 eV, or 40% of its mean size."}, "O2": {"reaction": "Mo(s) + O2(g) → MoO2(s)", "electronic energy, and free energy at 200, 300 and 400 °C with each gas at 1 bar, in eV": {"rev-vdW-DF2": [-6.27, -5.32, -5.13, -4.94], "r²SCAN+rVV10": [-6.48, -5.53, -5.34, -5.15], "optB88-vdW": [-6.56, -5.61, -5.42, -5.23], "RPBE": [-5.19, -4.23, -4.04, -3.86]}, "agreement": "The functionals agree on the sign at 300 °C, where they differ by up to 1.38 eV, or 28% of its mean size."}, "H2": "none"}, "decomposition_in_the_gas": {"method": "Single points in Gaussian bases in our DFT code, on PBE0-D3(BJ) structures, for the single steps that a search with the learned potential OrbMol-v2 found likeliest. Saddles have transition-state theory's rates, and bonds that break without one a ceiling, from rejoining at every collision. The rates are for 10 Pa of the vapour in 100 Pa of N2, and are forward ones alone, so less is lost where the products rejoin. Surfaces, chains and routes of several steps aren't counted, and can be far faster. Against 5 measured rates of silanes' and aluminium alkyls' eliminations at high pressure, the rates were off by a mean factor of 18.1 in ωB97M-V, 19.8 in PBE0-D3(BJ) and 86.0 in r²SCAN-D4. As free-energy barriers, in ωB97M-V, 8 differences between them of over 0.2 eV (0.68 on average) were 29% off, and 100% had the right sign. So ωB97M-V missed our pass mark (tenfold, with differences under 50% off and 85% right in sign). No transition metal's rate was checked, nor the slowing at low pressure. These rates aren't in the simulation.", "MoCp(CO)2(NO)": {"fastest_at_400_°C": "MoCp(CO)2(NO) → MoCp(CO)(NO) + CO", "log10 of a ceiling on the calculated channels' forward rate per second at 200, 300 and 400 °C": {"ωB97M-V": [-3.8, 0.0, 2.7], "PBE0-D3(BJ)": [-7.1, -2.7, 0.4], "r²SCAN-D4": [-8.1, -3.5, -0.3], "ωB97M(2)": [-5.1, -1.0, 1.8], "CCSD(T)": [-4.5, -0.5, 2.2]}}, "O2": {"fastest_at_400_°C": "O2 → 2 O", "log10 of a ceiling on the calculated channels' forward rate per second at 200, 300 and 400 °C": {"ωB97M-V": [-48.3, -38.7, -32.0], "PBE0-D3(BJ)": [-49.1, -39.4, -32.5], "r²SCAN-D4": [-51.4, -41.2, -34.1], "ωB97M(2)": [-47.9, -38.4, -31.7], "CCSD(T)": [-45.8, -36.6, -30.2]}}, "H2": {"fastest_at_400_°C": "H2 → 2 H", "log10 of a ceiling on the calculated channels' forward rate per second at 200, 300 and 400 °C": {"ωB97M-V": [-39.8, -31.6, -25.8], "PBE0-D3(BJ)": [-38.0, -30.1, -24.5], "r²SCAN-D4": [-39.4, -31.3, -25.6], "ωB97M(2)": [-39.8, -31.6, -25.8], "CCSD(T)": [-40.2, -31.9, -26.1]}}}}, "simulated_growth": {"about": "Simulated every 25 °C. Growth is the metal's atoms a nm² in the last cycle, and counts from 0.15. It's unlimited, as in chemical vapour deposition, if it's over 30 or if a dose of the precursor by itself still deposits over a quarter as much after 200 to 1,900 s of it, on the shared steps, which lack any traps or routes that this cycle's add. That deposit may then still be changing, by tenfold or more. What one reactant deposits otherwise is named at about that share, and etching is a net loss of the metal. Such rates assume an endless supply of gas. Self-limited growth needn't be saturated, since the cycle may clear the residues that stop a reactant by itself. A window is where growth is self-limited, the metal's share of the deposit is within 9 at.% of the film's, the precursor doesn't go on depositing with its residues, and no foreign solid is named. One is named only if it's favoured at the end of every dose (in unlimited growth, of the precursor's), among the elements and the incomplete set of compounds, nearly all binary, that were calculated. The face also has to hold over one atom a nm² of each of its foreign elements, even if only in whole ligands, so a solid may be favoured within a window too. Of several, the one that gains most for each of its atoms is named, though another may be more stable. Where the cycles swing, and no solid passes that test in all of them, one that passes it in over half of them is named. All four functionals put every checked deposition from a halide, a carbonyl or RuO4 too far uphill, by about half of its enthalpy's mean size, so a lack of growth, or etching, may be false even where they agree.", "doubt": "As the precursor lands, a ligand already lets go of much of its hold on the metal, so its binding includes that, and its first barriers aren't those of the whole molecule. Whether a search finds such a form is partly chance, and can make similar precursors' binding differ by over 2 eV. The precursor's carbon has no sink in the model's main runs, so any that stays shuts the face, and limits the growth by assumption. A lack of deposition by the precursor alone, or a window's upper end, is therefore no sign that it's stable. In the other limit, if its carbon can also become graphite with no barrier, which may be too easy, the precursor alone first goes on depositing at 300 °C in rev-vdW-DF2. Only bare C atoms and chains become graphite, so any other fragments can jam the face, and delay that by over 100 K. MoO3 leaves as fast as its vapour pressure in the model allows at 625 to 650 °C in rev-vdW-DF2; 300 to 375 °C in RPBE. That rate is an upper bound, and the pressure can be several powers of ten off, so any etching, onset or end of growth there is unsure. At 325 °C in RPBE the cycles don't settle, but swing, and their mean is given. Such swings need the model's uniform layer, and may not be real. Up to 400 °C the film is etched as MoO3 in only some functionals (375 °C in RPBE), so that may be their error. At 375 °C that gas's vapour pressure is about 1e-15 Pa in rev-vdW-DF2, 1e-18 Pa in r²SCAN+rVV10, 1e-16 Pa in optB88-vdW and 1e-4 Pa in RPBE. Near or below the simulated amounts of O*, DFT's layers rebuild the face or react, so their saturation is unsure, and a real face may go on reacting. Whether rev-vdW-DF2 has a window rests on which adsorbates are assumed to crowd each other.", "rev-vdW-DF2": {"outcomes": {"50 to 250 °C": "no growth of Mo, with solid MoO2 favoured", "275 to 300 °C": "self-limited growth, with solid MoO2 favoured", "325 to 650 °C": "self-limited growth"}, "°C": [100, 150, 200, 250, 300, 350, 400], "Mo in a cycle": [0, 0, 0, 0, 4.7, 3.0, 3.2], "Mo from the precursor alone, with no sink for its carbon": [0, 0, 0.0085, 0.009, 0, 0, 0], "Mo from the precursor alone, if its residues can form solids, and its carbon graphite, with no barrier": [0, 0, 0.024, 0, 0.17, 1.3, 2.0], "C left in broken ligands by its first dose": [1.1, 5.2, 7.1, 7.9, 8.4, 10, 10], "at_250_°C_where_the_cycles_give_no_growth": {"left_on_each_nm2": {"O*": 18, "MoO(Cp)*": 2.6, "MoO3*": 1.8, "Mo*": 0.35}, "most_limiting_step": "The face is still slowly filling with C and O, of which the doses remove less than they bring."}}, "r²SCAN+rVV10": {"outcomes": {"50 to 275 °C": "no growth of Mo, with solid MoO2 favoured", "300 to 325 °C": "self-limited growth, with solid MoO2 favoured", "350 to 650 °C": "self-limited growth"}, "°C": [100, 150, 200, 250, 300, 350, 400], "Mo in a cycle": [0, 0, 0, 0, 3.7, 3.1, 3.0], "Mo from the precursor alone, with no sink for its carbon": [0.013, 0, 0, 0, 0, 0, 0], "Mo from the precursor alone, if its residues can form solids, and its carbon graphite, with no barrier": [0.013, 0, 0.025, 0.01, 0.014, 7.9, 46], "C left in broken ligands by its first dose": [0.3, 3.6, 5.0, 8.2, 7.8, 8.5, 9.7], "at_275_°C_where_the_cycles_give_no_growth": {"left_on_each_nm2": {"O*": 17, "MoO(Cp)*": 2.6, "MoO3*": 1.5, "MoO2*": 0.97}, "most_limiting_step": "The face is still slowly filling with C and O, of which the doses remove less than they bring."}}, "optB88-vdW": {"outcomes": {"50 to 250 °C": "no growth of Mo, with solid MoO2 favoured", "275 to 325 °C": "self-limited growth, with solid MoO2 favoured", "350 to 650 °C": "self-limited growth"}, "°C": [100, 150, 200, 250, 300, 350, 400], "Mo in a cycle": [0, 0, 0, 0, 5.5, 6.2, 4.8], "Mo from the precursor alone, with no sink for its carbon": [0.012, 0, 0.013, 0, 0, 0, 0], "Mo from the precursor alone, if its residues can form solids, and its carbon graphite, with no barrier": [0.013, 0, 0.04, 0.35, 5.1, 37, 180], "C left in broken ligands by its first dose": [0.48, 5.0, 6.2, 7.7, 8.3, 9.1, 9.1], "at_250_°C_where_the_cycles_give_no_growth": {"left_on_each_nm2": {"O*": 18, "MoO(Cp)*": 2.6, "MoO3*": 1.8, "Mo*": 0.47}, "most_limiting_step": "The face is still slowly filling with C and O, of which the doses remove less than they bring."}}, "RPBE": {"outcomes": {"50 to 300 °C": "no growth of Mo, with solid Mo4O11 favoured", "325 to 350 °C": "self-limited growth", "375 °C": "etching", "400 °C": "self-limited growth", "425 to 650 °C": "etching"}, "°C": [100, 150, 200, 250, 300, 350, 400], "Mo in a cycle": [0, 0, 0, 0, -0.1, 0.58, 0.37], "Mo from the precursor alone, with no sink for its carbon": [0.0064, 0, 0, 0, 0, 0, 0.023], "Mo from the precursor alone, if its residues can form solids, and its carbon graphite, with no barrier": [0.0074, 0.015, 0.01, 0, 0, 0, 0.23], "where_the_layer_swings_from_cycle_to_cycle_so_that_the_last_ones'_mean_is_given": "325 °C", "C left in broken ligands by its first dose": [0.04, 2.2, 8.6, 7.8, 7.8, 8.2, 8.5], "at_300_°C_where_the_cycles_give_no_growth": {"left_on_each_nm2": {"O*": 10, "MoO3*": 3.5, "MoO(Cp)*": 2.6, "Mo*": 1.1}}}, "rev-vdW-DF2, if every adsorbate crowds every other": {"50 °C": "no growth of Mo, with solid MoO2 favoured", "75 to 425 °C": "no growth of Mo, with solid C favoured", "450 °C": "no growth of Mo, with solid MoO2 favoured", "475 to 600 °C": "self-limited growth, with solid Mo2C favoured", "625 to 650 °C": "self-limited growth"}}, "one_simulated_cycle": {"about": "Cycle 4 of rev-vdW-DF2's simulation at 375 °C, on each nm². Only the largest amounts are given.", "doses": [{"dose": "MoCp(CO)2(NO)", "gases_given_off_less_taken_up": {"CO(g)": 8.7, "H2(g)": 7.5, "MoCp(CO)2(NO)(g)": -3.1, "N2(g)": 1.2, "CO2(g)": 1.0, "HCN(g)": 0.66, "CpH(g)": 0.024}, "left_after_its_purge": {"C2*": 5.8, "MoO2*": 2.9, "O*": 1.4, "MoO3*": 1.0, "Mo*": 0.84}}, {"dose": "O2", "gases_given_off_less_taken_up": {"O2(g)": -18, "CO2(g)": 12}, "left_after_its_purge": {"O*": 13, "MoO3*": 3.0, "MoO2*": 0.93, "Mo*": 0.84}}, {"dose": "H2", "gases_given_off_less_taken_up": {"H2(g)": -12, "H2O(g)": 12}, "left_after_its_purge": {"MoO2*": 3.2, "O*": 1.5, "MoO3*": 1.2, "Mo*": 0.84}}]}, "simulated_window_up_to_400_°C": {"rev-vdW-DF2": "325 to 400 °C", "r²SCAN+rVV10": "350 to 400 °C", "optB88-vdW": "350 to 400 °C", "RPBE": "325 to 350 and 400 °C", "agreement": "All have one, and share 350 and 400 °C.", "rev-vdW-DF2, if every adsorbate crowds every other": "none", "what the precursor's own deposition leaves of each window if its carbon can also become graphite with no barrier": {"rev-vdW-DF2": "none", "r²SCAN+rVV10": "none", "optB88-vdW": "none", "RPBE": "325 to 350 °C"}, "caveat": "Within rev-vdW-DF2's window, a long dose of the precursor by itself favours solid MoC. It might go on decomposing on that solid, which the model can't show, so a real window may end far lower.", "solids_within_a_cycle": "At 375 °C rev-vdW-DF2 favours solid C after MoCp(CO)2(NO), by 0.74 eV an atom; and MoO2 after O2, by 1.53 eV an atom. The model keeps such atoms on top, for another dose to remove, so a real film may be less pure, or that solid.", "self-limited growth, without the window's other conditions": {"rev-vdW-DF2": "275 to 400 °C", "r²SCAN+rVV10": "300 to 400 °C", "optB88-vdW": "275 to 400 °C", "RPBE": "325 to 350 and 400 °C"}}}